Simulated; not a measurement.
{"formula": "Hf2ZnSi", "space_group": "P2_1/m", "property": "relaxed structure and formation energy", "method": {"name": "r²SCAN", "program": "dft", "known_error": "On alloys and other crystals with few anions or none in our tests, it missed measured formation enthalpies by 0.05 eV per atom and volumes by 1.5% on average. Its competing phases and elements may have used any of our builds. Put on one zero, their energies agreed within 0.13 meV per atom in nine of ten, but about one magnetic run in fifty ended in another state."}, "notes": ["A learned potential took the relaxation's first steps, and DFT finished it. No distortion of lower symmetry was looked for, except any that an order of spins or orbitals brings, so the crystal may be unstable against one.", "The values with spin–orbit coupling rest on a further run, with no atom moved. All the others leave it out.", "The hull is built from a list of measured and predicted phases of these elements, in the same method. Most of those were relaxed by a learned potential and then loosely by DFT, which in a few left the potential's cell as it was.", "In our tests the cohesive energies of 22 transition metals missed by 0.4 eV per atom on average, and a compound carries its elements' errors in proportion.", "The states at the Fermi level are averaged over about 0.1 eV.", "A label such as Hf1 counts that element's sites, in the structure's order.", "The formation energy is relative to hcp Hf, hcp Zn and diamond Si.", "Our list of phases has no other structure of this formula, so none was compared."], "structure": {"cell": {"a": 5.327, "b": 3.711, "c": 7.589, "beta": 109.9}, "sites": [["Hf", "2e", 0.2108, 0.25, 0.4245], ["Hf", "2e", 0.7241, 0.25, 0.9294], ["Zn", "2e", 0.6295, 0.25, 0.2887], ["Si", "2e", 0.1371, 0.25, 0.7902]], "relaxed_in": "r²SCAN", "before_relaxation": {"source": "a calculated one from the Alexandria database", "space_group": "P2_1/m", "cell": {"a": 5.356, "b": 3.736, "c": 7.618, "beta": 109.9}, "sites": [["Hf", "2e", 0.2085, 0.25, 0.4233], ["Hf", "2e", 0.726, 0.25, 0.9299], ["Zn", "2e", 0.627, 0.25, 0.2893], ["Si", "2e", 0.1367, 0.25, 0.7906]]}}, "values": {"formation_energy_eV_per_atom": -0.595, "energy_above_hull_meV_per_atom": 39, "cohesive_energy_eV_per_atom": 5.31, "band_gap_eV": 0.0, "states_at_fermi_level_per_eV_per_atom": 0.5, "unenhanced_sommerfeld_coefficient_mJ_per_K2_per_mol_of_atoms": 1.18, "density_g_per_cm3": 10.61, "volume_Å3_per_atom": 17.63, "magnetic_order": "none", "formation_energy_with_spin_orbit_eV_per_atom": -0.596, "band_gap_with_spin_orbit_eV": 0.0, "states_at_fermi_level_with_spin_orbit_per_eV_per_atom": 0.5, "dimensions_of_bonding": 3, "is_polar": false, "nearest_neighbours_Å": {"Zn–Si": 2.42, "Hf–Si": 2.73}, "neighbours": {"Hf1": "3 Si (2 at 2.73 and 1 at 2.93 Å), 4 Zn (3 at 2.76 and 1 at 2.91 Å) and 10 Hf at 3.38 to 3.88 Å", "Hf2": "4 Si (2 at 2.73, 1 at 2.75 and 1 at 2.94 Å), 3 Zn (2 at 2.76 and 1 at 2.94 Å) and 10 Hf at 3.33 to 3.88 Å", "Zn": "2 Si at 2.42 Å (100° apart) and 7 Hf (5 at 2.76, 1 at 2.91 and 1 at 2.94 Å)", "Si": "2 Zn at 2.42 Å (100° apart) and 7 Hf at 2.73 to 2.94 Å"}, "shortest_distances_of_other_pairs_Å": {"Zn–Zn": 3.71, "Si–Si": 3.71}, "lowest_mixture_of_other_formulas": [{"formula": "Hf3Si2", "space_group": "P4/mbm", "share_of_atoms": 0.625, "formation_energy_eV_per_atom": -0.843, "structure_is_from": "the Materials Project"}, {"formula": "HfZn2", "space_group": "Fd-3m", "share_of_atoms": 0.375, "formation_energy_eV_per_atom": -0.288, "structure_is_from": "the Materials Project"}], "energy_above_that_mixture_meV_per_atom": 39}, "notes_on_the_results": {"notes": ["No lower state came from starting with parallel spins."]}, "run_times": {"relaxation_and_ground_state": ["The learned potential PET-MAD, first guess at the structure, which DFT may not use (8 atoms): 17 s on 4 vCPUs (AMD EPYC).", "r²SCAN single point, 4 runs (8 atoms): from 14 s (240 k-points, light settings) to 24 s (240 k-points, spin-polarised, light settings) on 4 vCPUs (AMD EPYC), summing to 78 s.", "r²SCAN single point (8 atoms, 630 k-points): 13 s on 16 vCPUs (AMD EPYC).", "r²SCAN relaxation, 2 runs (8 atoms): 14 s (630 k-points, 3 steps) and 15 s (270 k-points, 7 steps) on 16 vCPUs (AMD EPYC).", "r²SCAN single point with band energies (8 atoms, 320 k-points, bands at 452 k-points): 16 s on 16 vCPUs (AMD EPYC).", "r²SCAN single point with density of states (8 atoms, 150 k-points, 1,200-point k-mesh for the density of states): 9 s on 16 vCPUs (AMD EPYC).", "r²SCAN+SOC single point with density of states (8 atoms, 150 k-points, 1,200-point k-mesh for the density of states): 47 s on 16 vCPUs (AMD EPYC).", "Together these used 37 vCPU-minutes."]}}